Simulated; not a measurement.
{"material": "amorphous Zr₀.₉Ta₀.₁O₂.₀₅ on AlGaAs₂", "family": "amorphous insulators on silicon, germanium and other cubic channels", "design": {"channel": "AlGaAs2", "host": "Zr", "guest": "Ta", "share": 0.1, "nitrogen": 0}, "what": "one periodic stack of amorphous Zr₀.₉Ta₀.₁O₂.₀₅ and AlGaAs₂(001), with two interfaces", "formula": "Al24Ga24Ta4Zr37As40O96", "method": "A stack is periodic, with two abrupt interfaces on AlGaAs₂(001), and has no native oxide, interlayer, hydrogen or fixed charge. Both of the channel's faces end in Al and Ga. The insulator has just enough extra anions to take the electrons of the faces' cut bonds. The channel is an unstrained, ordered cell of eight atoms, and not a random alloy. The insulator was melted and quenched between the faces by the learned potential PET-MAD, with every mass set to 25 u, under restraints that keep the channel whole, its back bonds free of anions, the anions apart and the film unpolarised. Then r²SCAN relaxed it for up to about eight steps at one k-point, with the channel's inner planes held, and lined up the two sides by the potentials at their atoms. The insulator's edges are medians over 6 cells of the glass alone, which PET-MAD quenched and r²SCAN relaxed. They are from PBE0 with 1/ε∞ of exact exchange, in one snapshot of PET-MAD's zero-point and 300 K vibrations. The channel's edges are HSE06's at r²SCAN's lattice, with the valence edge raised as spin–orbit coupling raises r²SCAN's. The code is our DFT code, but for the channel's lattice and spin–orbit shift and the glass's ε∞, which are VASP's.", "check_against_measurements": {"summary": "This method failed its check, against internal photoemission from one group on 12 channels and photoemission from seven groups on silicon. Between channels, a change in the insulator's conduction edge over the channel's valence edge was 0.68 eV off (root mean square), where 0.5 was allowed and predicting no change gives 0.70. A change of insulator was 0.69 eV off for electrons, against 0.64, and 0.87 for holes, against 0.92. Without silica, both were about twice as far off as predicting no change. Against internal photoemission, the conduction edges of insulators other than silica lay 0.5 eV too low on silicon, on average, and 0.5 eV too high on germanium. Barriers for holes were 0.7 eV too high on average, and Al₂O₃'s and HfO₂'s on silicon 0.9 to 2.3 eV too high. Nine of the alloy channels weren't compared, SiGe among them. The channel's gap, which the barrier for electrons subtracts, is unchecked, as are the density, the permittivity and the bonds.", "properties": {}}, "caveats": ["The potential feels no long-range field, and it sets where the ions near the interface end up, and so the interface's dipole. Melting eight pairs again in r²SCAN moved their mean barriers by up to 0.7 eV, and the standard errors leave that out.", "A stack has a gap if r²SCAN gives it over 0.3 eV at its one k-point. The others are averaged in, and the mean is unsound if they are the majority.", "By our own rule, a cell is partly crystallised if its cations' strongest Bragg peak is over half a perfect crystal's. Glassy ones have 0.15 to 0.4 of it, and some lie between.", "The hybrid's gaps of these glasses can miss those of real films by about 2 eV either way. Silica's is 9.9 eV against a measured 8.9 (Afanas'ev and Stesmans, 2000)."], "this_stack": {"electron_barrier_ev": 0.595, "hole_barrier_ev": 3.112, "r2scan_gap_at_one_k_point_ev": 1.973}, "mean_of_all_stacks": {"electron_barrier_ev": 0.723, "hole_barrier_ev": 2.984, "percent_with_a_gap": 100.0}, "partly_crystallised": false, "strongest_bragg_peak_of_the_cations": 0.247, "mean_atom_of_the_channel_faces": {"bonds_to_insulator_anions": 2.062, "bonds_to_insulator_cations": 0.125, "bonds_along_the_face": 0.0, "share_with_under_four_bonds": 0.0}, "largest_force_left_ev_angstrom": 0.09, "quench_ps": 13.8, "structure_from_learned_potential": {"lattice_angstrom": [[11.347, 0.0, 0.0], [0.0, 11.347, 0.0], [0.0, 0.0, 30.611]], "sites_fractional": [["Al", 0.0313, 0.9969, 0.4651], ["Ga", 0.2151, 0.2309, 0.4706], ["Al", 0.01, 0.532, 0.4695], ["Ga", 0.2385, 0.7104, 0.4653], ["Al", 0.5123, 0.022, 0.4679], ["Ga", 0.7219, 0.2279, 0.468], ["Al", 0.5298, 0.5166, 0.4696], ["Ga", 0.7144, 0.7347, 0.4566], ["As", 0.1168, 0.3795, 0.4211], ["As", 0.3653, 0.1244, 0.4207], ["As", 0.1343, 0.8619, 0.4179], ["As", 0.3778, 0.6068, 0.4187], ["As", 0.6299, 0.3764, 0.419], ["As", 0.8764, 0.1161, 0.4239], ["As", 0.6163, 0.8873, 0.4151], ["As", 0.8702, 0.6261, 0.4172], ["Al", 0.9969, 0.2504, 0.374], ["Ga", 0.2526, 0.9986, 0.3718], ["Al", 0.9972, 0.7489, 0.3713], ["Ga", 0.2454, 0.4919, 0.3716], ["Al", 0.4953, 0.2489, 0.3737], ["Ga", 0.7531, 0.0005, 0.3711], ["Al", 0.4945, 0.7486, 0.372], ["Ga", 0.7531, 0.4977, 0.3706], ["As", 0.1246, 0.125, 0.3244], ["As", 0.3754, 0.375, 0.3244], ["As", 0.1246, 0.625, 0.3244], ["As", 0.3754, 0.875, 0.3244], ["As", 0.6246, 0.125, 0.3244], ["As", 0.8754, 0.375, 0.3244], ["As", 0.6246, 0.625, 0.3244], ["As", 0.8754, 0.875, 0.3244], ["Al", 0.0, 0.0, 0.278], ["Ga", 0.25, 0.25, 0.278], ["Al", 0.0, 0.5, 0.278], ["Ga", 0.25, 0.75, 0.278], ["Al", 0.5, 0.0, 0.278], ["Ga", 0.75, 0.25, 0.278], ["Al", 0.5, 0.5, 0.278], ["Ga", 0.75, 0.75, 0.278], ["As", 0.1246, 0.375, 0.2317], ["As", 0.3754, 0.125, 0.2317], ["As", 0.1246, 0.875, 0.2317], ["As", 0.3754, 0.625, 0.2317], ["As", 0.6246, 0.375, 0.2317], ["As", 0.8754, 0.125, 0.2317], ["As", 0.6246, 0.875, 0.2317], ["As", 0.8754, 0.625, 0.2317], ["Al", 0.0, 0.25, 0.1853], ["Ga", 0.25, 0.0, 0.1853], ["Al", 0.0, 0.75, 0.1853], ["Ga", 0.25, 0.5, 0.1853], ["Al", 0.5, 0.25, 0.1853], ["Ga", 0.75, 0.0, 0.1853], ["Al", 0.5, 0.75, 0.1853], ["Ga", 0.75, 0.5, 0.1853], ["As", 0.1246, 0.125, 0.139], ["As", 0.3754, 0.375, 0.139], ["As", 0.1246, 0.625, 0.139], ["As", 0.3754, 0.875, 0.139], ["As", 0.6246, 0.125, 0.139], ["As", 0.8754, 0.375, 0.139], ["As", 0.6246, 0.625, 0.139], ["As", 0.8754, 0.875, 0.139], ["Al", 0.9961, 0.0036, 0.0938], ["Ga", 0.2562, 0.2414, 0.0944], ["Al", 0.9962, 0.5048, 0.0933], ["Ga", 0.2506, 0.7519, 0.0902], ["Al", 0.4958, 0.0041, 0.0901], ["Ga", 0.7463, 0.2556, 0.0898], ["Al", 0.5015, 0.5034, 0.0893], ["Ga", 0.7476, 0.7525, 0.0944], ["As", 0.1292, 0.3728, 0.0538], ["As", 0.368, 0.1233, 0.0418], ["As", 0.1117, 0.8748, 0.049], ["As", 0.3844, 0.6376, 0.0396], ["As", 0.6258, 0.38, 0.0401], ["As", 0.8789, 0.1308, 0.0446], ["As", 0.6299, 0.8778, 0.045], ["As", 0.8689, 0.6321, 0.048], ["Al", 0.0298, 0.2409, 0.0035], ["Ga", 0.2095, 0.0108, 0.9986], ["Al", 0.9741, 0.7673, 0.9996], ["Ga", 0.2729, 0.4712, 0.0087], ["Al", 0.4829, 0.2649, 0.9946], ["Ga", 0.7827, 0.9775, 0.0012], ["Al", 0.5426, 0.7452, 0.9907], ["Ga", 0.7411, 0.5301, 0.9959], ["O", 0.0104, 0.7894, 0.6687], ["O", 0.784, 0.671, 0.7907], ["O", 0.0416, 0.6763, 0.96], ["O", 0.0512, 0.3838, 0.592], ["O", 0.864, 0.3624, 0.7051], ["O", 0.1466, 0.9884, 0.7859], ["O", 0.3672, 0.0848, 0.6446], ["Zr", 0.1547, 0.1703, 0.7941], ["O", 0.3351, 0.5686, 0.6873], ["Zr", 0.3367, 0.6607, 0.851], ["O", 0.7899, 0.0318, 0.8542], ["O", 0.068, 0.3812, 0.8776], ["O", 0.2369, 0.1341, 0.732], ["O", 0.4849, 0.8518, 0.6018], ["O", 0.734, 0.5858, 0.8658], ["Zr", 0.8682, 0.7132, 0.8506], ["O", 0.8506, 0.508, 0.9531], ["O", 0.7911, 0.775, 0.6152], ["O", 0.8475, 0.6397, 0.6968], ["O", 0.992, 0.5984, 0.8733], ["Zr", 0.7022, 0.0199, 0.7042], ["O", 0.8668, 0.92, 0.7167], ["O", 0.3621, 0.2788, 0.6911], ["Ta", 0.8589, 0.9612, 0.9039], ["O", 0.947, 0.1419, 0.5491], ["O", 0.0026, 0.9278, 0.5157], ["Zr", 0.3539, 0.1624, 0.8754], ["O", 0.1237, 0.7978, 0.7362], ["O", 0.7674, 0.1443, 0.7567], ["O", 0.1622, 0.1718, 0.596], ["O", 0.1021, 0.5956, 0.6309], ["O", 0.0161, 0.1612, 0.6711], ["O", 0.1083, 0.3053, 0.5168], ["O", 0.4534, 0.3169, 0.8793], ["O", 0.3119, 0.728, 0.5227], ["Zr", 0.0882, 0.2158, 0.9119], ["O", 0.6751, 0.496, 0.7434], ["Zr", 0.9694, 0.9874, 0.6619], ["Ta", 0.7224, 0.5161, 0.8054], ["O", 0.9659, 0.7858, 0.7988], ["Zr", 0.1402, 0.7802, 0.9169], ["O", 0.4911, 0.9182, 0.5085], ["O", 0.6337, 0.9578, 0.7755], ["O", 0.6229, 0.8849, 0.6751], ["Zr", 0.7665, 0.1355, 0.5796], ["Zr", 0.2121, 0.1681, 0.6629], ["O", 0.5464, 0.2273, 0.7879], ["O", 0.7304, 0.0085, 0.9431], ["Zr", 0.1682, 0.6567, 0.5647], ["O", 0.1509, 0.3427, 0.6713], ["Zr", 0.8598, 0.2961, 0.7686], ["O", 0.7982, 0.0625, 0.6512], ["Zr", 0.0104, 0.5, 0.9323], ["O", 0.5659, 0.1451, 0.6975], ["Zr", 0.4861, 0.7634, 0.5337], ["O", 0.7618, 0.2599, 0.5259], ["Zr", 0.1931, 0.6933, 0.6776], ["O", 0.5406, 0.0765, 0.8626], ["O", 0.1988, 0.8969, 0.9551], ["O", 0.5312, 0.8276, 0.9409], ["Zr", 0.4534, 0.3761, 0.8172], ["O", 0.3984, 0.3881, 0.9764], ["O", 0.5583, 0.5161, 0.8172], ["O", 0.753, 0.8085, 0.8875], ["O", 0.3347, 0.216, 0.806], ["O", 0.1571, 0.3658, 0.7765], ["O", 0.9652, 0.0822, 0.9118], ["Ta", 0.6269, 0.7643, 0.6287], ["O", 0.3231, 0.8295, 0.6854], ["Zr", 0.4997, 0.253, 0.6461], ["Zr", 0.9403, 0.3273, 0.5436], ["O", 0.462, 0.5817, 0.8989], ["O", 0.7396, 0.3439, 0.8137], ["O", 0.1158, 0.6277, 0.4933], ["Zr", 0.1399, 0.8157, 0.8065], ["O", 0.5761, 0.152, 0.4908], ["O", 0.5812, 0.4022, 0.67], ["Zr", 0.9365, 0.6559, 0.6306], ["O", 0.9846, 0.8448, 0.8845], ["O", 0.2442, 0.7538, 0.6131], ["O", 0.3931, 0.3068, 0.5956], ["O", 0.2604, 0.2716, 0.9156], ["Zr", 0.9725, 0.333, 0.6493], ["O", 0.2514, 0.5082, 0.5641], ["Zr", 0.6035, 0.6885, 0.8983], ["O", 0.3707, 0.0388, 0.9194], ["Zr", 0.2499, 0.9417, 0.7302], ["O", 0.5176, 0.4257, 0.5152], ["O", 0.9198, 0.4669, 0.5074], ["O", 0.9889, 0.7093, 0.5701], ["Zr", 0.3299, 0.914, 0.6235], ["O", 0.2371, 0.8189, 0.8618], ["O", 0.5763, 0.6605, 0.4845], ["Zr", 0.4271, 0.1715, 0.743], ["O", 0.8545, 0.2736, 0.6075], ["Ta", 0.0944, 0.0502, 0.5554], ["O", 0.9954, 0.3197, 0.9559], ["O", 0.9928, 0.9621, 0.5985], ["O", 0.1382, 0.0876, 0.4925], ["Zr", 0.4959, 0.5483, 0.7148], ["O", 0.8931, 0.8782, 0.9722], ["O", 0.1249, 0.1406, 0.9767], ["O", 0.1742, 0.6328, 0.8136], ["Zr", 0.5425, 0.0161, 0.9257], ["O", 0.3115, 0.4726, 0.845], ["O", 0.6132, 0.6315, 0.6658], ["Zr", 0.221, 0.3394, 0.5668], ["O", 0.6351, 0.6364, 0.9667], ["O", 0.3177, 0.8105, 0.7823], ["O", 0.9156, 0.4731, 0.7953], ["Zr", 0.745, 0.4895, 0.6815], ["Zr", 0.4929, 0.8363, 0.7816], ["O", 0.2473, 0.6312, 0.9058], ["O", 0.5003, 0.7627, 0.844], ["O", 0.4159, 0.9957, 0.7512], ["Zr", 0.4959, 0.27, 0.5376], ["Zr", 0.3298, 0.4442, 0.9143], ["O", 0.9865, 0.2129, 0.7975], ["O", 0.4011, 0.4326, 0.7537], ["O", 0.7863, 0.7763, 0.5065], ["O", 0.1604, 0.9882, 0.671], ["O", 0.1867, 0.4722, 0.9565], ["Zr", 0.8712, 0.8478, 0.552], ["O", 0.546, 0.1603, 0.961], ["O", 0.5948, 0.6805, 0.5763], ["O", 0.2283, 0.9599, 0.5712], ["O", 0.5155, 0.6958, 0.7472], ["Zr", 0.9317, 0.7616, 0.7324], ["Zr", 0.6681, 0.0983, 0.8121], ["O", 0.1736, 0.1333, 0.8586], ["O", 0.3277, 0.2542, 0.5168], ["O", 0.1205, 0.5663, 0.7192], ["Zr", 0.2311, 0.4346, 0.7198], ["Zr", 0.0786, 0.4808, 0.8218], ["O", 0.5965, 0.1976, 0.5921], ["O", 0.8622, 0.4922, 0.632], ["O", 0.7502, 0.9727, 0.563]]}, "structure_after_r2scan": {"lattice_angstrom": [[11.347, 0.0, 0.0], [0.0, 11.347, 0.0], [0.0, 0.0, 30.611]], "sites_fractional": [["Al", 0.0316, 0.9975, 0.4642], ["Ga", 0.2166, 0.2316, 0.4701], ["Al", 0.0103, 0.5312, 0.4682], ["Ga", 0.2377, 0.7117, 0.4645], ["Al", 0.5136, 0.0219, 0.4664], ["Ga", 0.7223, 0.2289, 0.4677], ["Al", 0.53, 0.5167, 0.468], ["Ga", 0.7155, 0.7353, 0.456], ["As", 0.1185, 0.3795, 0.4206], ["As", 0.365, 0.1246, 0.4204], ["As", 0.1346, 0.8619, 0.4174], ["As", 0.377, 0.6079, 0.4183], ["As", 0.6306, 0.3759, 0.4185], ["As", 0.8762, 0.1172, 0.4241], ["As", 0.6178, 0.8875, 0.4146], ["As", 0.8697, 0.6265, 0.4168], ["Al", 0.997, 0.2508, 0.3738], ["Ga", 0.2524, 0.9985, 0.3713], ["Al", 0.9971, 0.7491, 0.3709], ["Ga", 0.2456, 0.4925, 0.371], ["Al", 0.4953, 0.2488, 0.3733], ["Ga", 0.7541, 0.0012, 0.3707], ["Al", 0.4949, 0.749, 0.3718], ["Ga", 0.7533, 0.4979, 0.3702], ["As", 0.1246, 0.125, 0.3244], ["As", 0.3754, 0.375, 0.3244], ["As", 0.1246, 0.625, 0.3244], ["As", 0.3754, 0.875, 0.3244], ["As", 0.6246, 0.125, 0.3244], ["As", 0.8754, 0.375, 0.3244], ["As", 0.6246, 0.625, 0.3244], ["As", 0.8754, 0.875, 0.3244], ["Al", 0.0, 0.0, 0.278], ["Ga", 0.25, 0.25, 0.278], ["Al", 0.0, 0.5, 0.278], ["Ga", 0.25, 0.75, 0.278], ["Al", 0.5, 0.0, 0.278], ["Ga", 0.75, 0.25, 0.278], ["Al", 0.5, 0.5, 0.278], ["Ga", 0.75, 0.75, 0.278], ["As", 0.1246, 0.375, 0.2317], ["As", 0.3754, 0.125, 0.2317], ["As", 0.1246, 0.875, 0.2317], ["As", 0.3754, 0.625, 0.2317], ["As", 0.6246, 0.375, 0.2317], ["As", 0.8754, 0.125, 0.2317], ["As", 0.6246, 0.875, 0.2317], ["As", 0.8754, 0.625, 0.2317], ["Al", 0.0, 0.25, 0.1853], ["Ga", 0.25, 0.0, 0.1853], ["Al", 0.0, 0.75, 0.1853], ["Ga", 0.25, 0.5, 0.1853], ["Al", 0.5, 0.25, 0.1853], ["Ga", 0.75, 0.0, 0.1853], ["Al", 0.5, 0.75, 0.1853], ["Ga", 0.75, 0.5, 0.1853], ["As", 0.1246, 0.125, 0.139], ["As", 0.3754, 0.375, 0.139], ["As", 0.1246, 0.625, 0.139], ["As", 0.3754, 0.875, 0.139], ["As", 0.6246, 0.125, 0.139], ["As", 0.8754, 0.375, 0.139], ["As", 0.6246, 0.625, 0.139], ["As", 0.8754, 0.875, 0.139], ["Al", 0.9968, 0.0025, 0.0935], ["Ga", 0.2558, 0.2419, 0.0945], ["Al", 0.9965, 0.5045, 0.0931], ["Ga", 0.2512, 0.7511, 0.0907], ["Al", 0.4965, 0.0037, 0.0899], ["Ga", 0.7466, 0.2549, 0.0903], ["Al", 0.5023, 0.5028, 0.0888], ["Ga", 0.7475, 0.7526, 0.0941], ["As", 0.129, 0.3728, 0.0529], ["As", 0.3684, 0.1238, 0.0412], ["As", 0.1124, 0.8723, 0.0483], ["As", 0.3849, 0.6379, 0.0388], ["As", 0.6272, 0.3785, 0.0395], ["As", 0.8788, 0.1304, 0.0444], ["As", 0.63, 0.8776, 0.0439], ["As", 0.869, 0.6315, 0.0472], ["Al", 0.0293, 0.2398, 0.0032], ["Ga", 0.2108, 0.0106, 0.9988], ["Al", 0.9745, 0.7659, 0.9988], ["Ga", 0.2728, 0.4715, 0.0079], ["Al", 0.4838, 0.2645, 0.9941], ["Ga", 0.7842, 0.9771, 0.0007], ["Al", 0.5428, 0.7443, 0.9897], ["Ga", 0.7416, 0.5287, 0.9948], ["O", 0.0122, 0.7878, 0.6686], ["O", 0.7981, 0.6638, 0.7879], ["O", 0.0427, 0.6749, 0.9591], ["O", 0.0527, 0.3857, 0.5907], ["O", 0.8661, 0.3625, 0.7033], ["O", 0.1519, 0.9865, 0.7858], ["O", 0.3667, 0.0848, 0.6435], ["Zr", 0.1589, 0.1667, 0.7937], ["O", 0.3367, 0.5687, 0.6861], ["Zr", 0.3382, 0.6606, 0.8507], ["O", 0.7923, 0.0292, 0.8533], ["O", 0.0699, 0.3787, 0.8771], ["O", 0.2397, 0.1313, 0.7312], ["O", 0.4848, 0.8517, 0.6006], ["O", 0.7366, 0.5865, 0.8631], ["Zr", 0.8729, 0.7128, 0.8497], ["O", 0.8496, 0.507, 0.9511], ["O", 0.7934, 0.7757, 0.6143], ["O", 0.8483, 0.6397, 0.695], ["O", 0.9945, 0.596, 0.872], ["Zr", 0.704, 0.0203, 0.7038], ["O", 0.868, 0.918, 0.7157], ["O", 0.3644, 0.2781, 0.6911], ["Ta", 0.8612, 0.9602, 0.9036], ["O", 0.948, 0.1416, 0.5479], ["O", 0.0043, 0.9281, 0.5148], ["Zr", 0.3571, 0.1614, 0.875], ["O", 0.1252, 0.7966, 0.7361], ["O", 0.769, 0.1442, 0.755], ["O", 0.1629, 0.1722, 0.5952], ["O", 0.1029, 0.5948, 0.6301], ["O", 0.0181, 0.1611, 0.67], ["O", 0.1104, 0.3048, 0.5163], ["O", 0.4549, 0.3179, 0.878], ["O", 0.3116, 0.7291, 0.5218], ["Zr", 0.0915, 0.2144, 0.9121], ["O", 0.6777, 0.4972, 0.7423], ["Zr", 0.9715, 0.9861, 0.6615], ["Ta", 0.729, 0.5114, 0.8039], ["O", 0.9667, 0.7937, 0.7988], ["Zr", 0.1436, 0.7798, 0.9175], ["O", 0.4928, 0.9169, 0.5067], ["O", 0.6351, 0.9605, 0.7747], ["O", 0.6246, 0.8868, 0.6734], ["Zr", 0.7679, 0.1362, 0.5797], ["Zr", 0.2129, 0.1673, 0.6625], ["O", 0.549, 0.2287, 0.7861], ["O", 0.7327, 0.0093, 0.9424], ["Zr", 0.1692, 0.6568, 0.5636], ["O", 0.1542, 0.3421, 0.6701], ["Zr", 0.8664, 0.2935, 0.7663], ["O", 0.8008, 0.062, 0.6507], ["Zr", 0.0105, 0.4982, 0.9318], ["O", 0.567, 0.144, 0.6958], ["Zr", 0.4865, 0.7632, 0.5322], ["O", 0.7626, 0.2589, 0.5257], ["Zr", 0.1941, 0.6921, 0.6769], ["O", 0.5446, 0.0786, 0.8615], ["O", 0.2015, 0.898, 0.9546], ["O", 0.5343, 0.8264, 0.9395], ["Zr", 0.4535, 0.3752, 0.816], ["O", 0.4005, 0.3889, 0.9756], ["O", 0.5644, 0.5099, 0.8157], ["O", 0.7561, 0.8071, 0.886], ["O", 0.3387, 0.2141, 0.8051], ["O", 0.1601, 0.364, 0.7756], ["O", 0.9682, 0.0809, 0.9104], ["Ta", 0.6287, 0.7656, 0.6274], ["O", 0.3237, 0.8284, 0.6845], ["Zr", 0.5008, 0.2547, 0.6453], ["Zr", 0.9416, 0.3269, 0.5424], ["O", 0.4653, 0.5796, 0.897], ["O", 0.7456, 0.3397, 0.8116], ["O", 0.1157, 0.6273, 0.4923], ["Zr", 0.1419, 0.8147, 0.8063], ["O", 0.5761, 0.1527, 0.4897], ["O", 0.5825, 0.4037, 0.6692], ["Zr", 0.9379, 0.6558, 0.63], ["O", 0.9867, 0.8428, 0.8846], ["O", 0.2445, 0.7538, 0.6123], ["O", 0.394, 0.3079, 0.5951], ["O", 0.2639, 0.2695, 0.9153], ["Zr", 0.9757, 0.3341, 0.6481], ["O", 0.2528, 0.5087, 0.5626], ["Zr", 0.6063, 0.6872, 0.8975], ["O", 0.3738, 0.0331, 0.9167], ["Zr", 0.2512, 0.9396, 0.7296], ["O", 0.5191, 0.4256, 0.5136], ["O", 0.9189, 0.4625, 0.5048], ["O", 0.9898, 0.7094, 0.5693], ["Zr", 0.3305, 0.9134, 0.6226], ["O", 0.2381, 0.8175, 0.8615], ["O", 0.5768, 0.6608, 0.4832], ["Zr", 0.4301, 0.1686, 0.742], ["O", 0.8579, 0.2733, 0.6068], ["Ta", 0.0956, 0.0507, 0.5545], ["O", 0.9967, 0.3185, 0.9552], ["O", 0.9952, 0.9631, 0.598], ["O", 0.1392, 0.0875, 0.4916], ["Zr", 0.498, 0.5499, 0.7134], ["O", 0.8943, 0.8778, 0.9712], ["O", 0.1252, 0.1399, 0.9764], ["O", 0.1757, 0.6323, 0.8125], ["Zr", 0.5456, 0.0155, 0.9246], ["O", 0.3103, 0.472, 0.8441], ["O", 0.614, 0.6327, 0.6642], ["Zr", 0.2227, 0.3401, 0.5663], ["O", 0.6357, 0.6358, 0.9654], ["O", 0.3209, 0.8103, 0.7824], ["O", 0.9221, 0.4649, 0.7942], ["Zr", 0.7471, 0.4897, 0.6804], ["Zr", 0.4957, 0.8363, 0.7812], ["O", 0.2521, 0.6319, 0.9059], ["O", 0.5033, 0.761, 0.8431], ["O", 0.418, 0.9931, 0.7496], ["Zr", 0.4976, 0.2709, 0.5366], ["Zr", 0.3333, 0.4437, 0.914], ["O", 0.9903, 0.2048, 0.794], ["O", 0.4021, 0.4368, 0.7531], ["O", 0.789, 0.7778, 0.5055], ["O", 0.1614, 0.9873, 0.6704], ["O", 0.188, 0.4705, 0.9551], ["Zr", 0.8729, 0.8482, 0.5512], ["O", 0.5435, 0.1608, 0.9589], ["O", 0.5995, 0.6843, 0.5745], ["O", 0.2301, 0.9611, 0.5702], ["O", 0.5188, 0.6966, 0.7462], ["Zr", 0.931, 0.7598, 0.7327], ["Zr", 0.672, 0.1009, 0.8117], ["O", 0.1773, 0.1332, 0.8581], ["O", 0.3297, 0.2547, 0.5163], ["O", 0.1222, 0.5645, 0.7179], ["Zr", 0.2343, 0.4339, 0.719], ["Zr", 0.0849, 0.4779, 0.8218], ["O", 0.5981, 0.2, 0.5916], ["O", 0.8639, 0.4923, 0.6307], ["O", 0.7517, 0.9736, 0.5624]]}, "definitions": "The barrier for holes is the channel's valence edge less the insulator's, and that for electrons is the insulator's conduction edge less the channel's. By our own rule, the glass's valence edge passes over one filled level for every 20 anions, which in oxides usually puts it 0.2 to 0.7 eV under the highest, and with nitrogen can put it further. Its conduction edge passes over up to as many empty levels that are spread over fewer than ten atoms.", "run_times": ["r²SCAN and HSE06 on the channel's crystal in our DFT code (8 atoms): 41 s on 16 vCPUs (AMD EPYC).", "melt, quench and vibrations of the glass with PET-MAD, 6 runs (107 atoms): 2,308 to 2,404 s each on 4 vCPUs (AMD EPYC).", "r²SCAN relaxation of the glass in our DFT code, 6 runs (107 atoms): 113 to 614 s each on 16 vCPUs (AMD EPYC, Intel Xeon).", "levels of the glass in our DFT code, once with HSE06 and twice with dielectric-dependent PBE0, 6 runs (107 atoms): 336 to 632 s each on 16 vCPUs (AMD EPYC, Intel Xeon).", "melt and quench of the insulator on the channel with PET-MAD, 10 runs (225 atoms): 626 to 1,430 s each on 16 vCPUs (AMD EPYC, Intel Xeon).", "r²SCAN relaxation of the stack in our DFT code, 10 runs (225 atoms): 174 to 459 s each on 16 vCPUs (AMD EPYC, Intel Xeon)."]}